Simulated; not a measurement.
{"formula": "ZnSn(BO3)2", "space_group": "R-3", "property": "band gap", "method": {"name": "HSE06, without phonons or spin–orbit coupling, but for the values that name the coupling", "program": "dft"}, "notes": ["The change that spin–orbit coupling makes to the gap is from HSE06 made self-consistent with it.", "Coordinates of k are in the reciprocal axes of the conventional cell."], "values": {"band_gap_eV": 5.14, "gap_type": "indirect", "valence_top_at": "zone-boundary point k = (0, 0.5, 1)", "conduction_bottom_at": "Γ", "least_direct_gap_eV": 5.54, "least_direct_gap_at": "Γ", "band_gap_with_spin_orbit_eV": 5.14, "least_direct_gap_with_spin_orbit_eV": 5.54}, "structure": {"cell": {"a": 4.727, "c": 14.937}, "sites": [["Zn", "3a", 0, 0, 0], ["Sn", "3b", 0, 0, 0.5], ["B", "6c", 0, 0, 0.2484], ["O", "18f", 0.0047, 0.2935, 0.2483]], "relaxed_in": "r²SCAN", "starting_structure": "a calculated one, made by putting other elements into a structure from the Materials Project or the Crystallography Open Database and relaxing it with the learned potential PET-OMat"}, "ground_state": {"method": "r²SCAN", "program": "dft", "energy_above_hull_meV_per_atom": 12, "band_gap_eV": 3.9, "band_gap_with_spin_orbit_eV": 3.9, "magnetic_order": "none"}, "notes_on_the_results": {"on_the_method": {"known_error": "In our tests on crystals other than halides to which it gave 4 to 6 eV, HSE06 missed 14 measured band gaps by 0.4 eV on average, nearly always too narrow, and 28 edges of absorption by as much, either way."}}, "run_times": {"this_property": ["HSE06 single point (10 atoms, 4×4×4 k-mesh): 7 s on 16 vCPUs (AMD EPYC).", "HSE06 single point with band energies (10 atoms, 50 k-points, bands at 1 k-point): 14 s on 16 vCPUs (AMD EPYC).", "HSE06+SOC single point with band energies (10 atoms, 50 k-points, bands at 1 k-point): 25 s on 16 vCPUs (AMD EPYC).", "Together these used 12 vCPU-minutes."]}}